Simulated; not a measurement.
{"formula": "Na3Li3Cr2F12", "space_group": "Ia-3d", "property": "effective masses", "method": {"name": "r²SCAN+U without spin–orbit coupling or phonons, as the bare bands' conductivity masses, averaged over each edge's carriers at 300 K", "program": "The DFT code and BoltzTraP2 26.3.1"}, "notes": ["The distance to the next band is the least at one k-point, among the states within 0.1 eV of the edge.", "A density-of-states mass is that of one band with both spins which would hold as many carriers.", "The moments are held in their order, which a real crystal may have lost at 300 K. Another order, even of nearly the same energy, can halve or double a heavy mass.", "Values are capped at 50 mₑ. A heavier mass is only rough, and the interpolation's noise can make it far too light.", "These masses can depend strongly on the U, and with the same U two codes differed by a quarter in one of our tests. Real carriers in such a crystal may hop as small polarons, which are left out.", "The remaining notes are on the crystal's structure and ground state.", "In our tests on five chlorides and bromides, the gap in r²SCAN with a U was up to 1.5 eV too narrow. We have tested no fluoride, whose gap may be several eV too narrow.", "r²SCAN+U can choose the wrong magnetic order, or give one to a crystal that really has none."], "caution": "Some of these results are doubtful; see the notes after them.", "structure": {"cell": {"a": 12.245}, "sites": [["Na", "24c", 0.125, 0, 0.25], ["Li", "24d", 0.375, 0, 0.25], ["Cr", "16a", 0, 0, 0], ["F", "96h", 0.03, 0.0496, 0.6453]], "relaxed_in": "r²SCAN+U (U = 1 eV on Cr)", "starting_structure": "a calculated one from the Materials Project"}, "values": {"electron_mass_mₑ": 22, "electron_density_of_states_mass_mₑ": 13, "effective_density_of_conduction_states_at_300_K_per_cm3": 1.2e+21, "conduction_bottom_at": "Γ", "distance_to_the_next_conduction_band_of_its_spin_eV": 0.0, "distance_to_the_conduction_bottom_of_the_other_spin_eV": 0.84, "hole_mass_mₑ": "over 50", "hole_density_of_states_mass_mₑ": 20, "effective_density_of_valence_states_at_300_K_per_cm3": 2.2e+21, "valence_top_at": "Γ", "distance_to_the_next_valence_band_of_its_spin_eV": 0.0, "distance_to_the_valence_top_of_the_other_spin_eV": 2.26}, "ground_state": {"method": "r²SCAN+U", "program": "dft", "energy_above_hull_meV_per_atom": 0, "magnetic_order": "ferromagnetic", "kind_of_order_is_decided_in_this_method": false}, "notes_on_the_results": {"notes": ["Two bands of one spin meet at the conduction bottom, to within 5 meV.", "Holes, whose edge lies at Γ: 60 mₑ in all directions. Their density-of-states mass, that of one band with both spins which would hold as many carriers as all their valleys do, is 20.0 mₑ. Four bands of one spin meet at the edge, to within 5 meV. The other spin's edge lies about 2.26 eV lower.", "The remaining notes are on the crystal's structure and ground state.", "The magnetic order is undecided, since the lowest states are too close to rank with confidence.", "The gap depends on the order: in r²SCAN+U and on the same k-points, another state, with opposed spins and no net moment, has a gap that is 0.12 eV wider."], "on_the_method": {"known_error": "We have no test on magnets or on bands as narrow as its electrons' and holes', whose masses depend strongly on the functional and the U, and whose real carriers often hop as small polarons."}}, "run_times": {"this_property": ["r²SCAN+U single point with band energies, 7 runs (80 atoms, 4×4×4 k-mesh, spin-polarised): from 42 s (bands at 8 k-points) to 5.9 min (bands at 160 k-points) on 16 vCPUs (AMD EPYC), summing to 25 min.", "BoltzTraP2, band interpolation and Boltzmann transport (80 atoms, 40 bands, 63 irreducible k-points): 6 s on 4 vCPUs (AMD EPYC).", "Together these used 6.6 vCPU-hours."]}}